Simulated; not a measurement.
{"step": "O3* → O2* + O*", "covered_by": "(MeCp)*, 2 in the cell, or 1.2 a nm²", "abbreviations": {"MeCp": "methylcyclopentadienyl, C6H7"}, "face": "Ir(111)", "about": "Part of a network of reactions for the thermal atomic layer deposition of Ir on itself. The slab was cut from the crystal at rev-vdW-DF2's lattice (a = 3.859 Å), and is 11.1 Å thick, with its lowest 67% of atoms held. In rev-vdW-DF2's tests of this slab with Cl, CO and an adatom, a finer k-mesh than the energies' moved an energy of adsorption by up to 0.02 eV (1.0%), a wider cell (where the site was the same) by 0.05 eV (2.3%), and more held layers by 0.06 eV (2.9%), where the percentages are of those energies' mean size.", "method": "Plane-wave PAW DFT in our DFT code. rev-vdW-DF2 made the structures and vibrations, from starts that learned potentials proposed, and r²SCAN+rVV10, optB88-vdW and RPBE are single points on those structures. optB88-vdW is close kin to rev-vdW-DF2, so their agreement shows little. RPBE has no dispersion, so it binds large fragments too weakly, to the slab and to each other. A star marks what is adsorbed. Energies are electronic, with no zero-point energy unless they say so. PET-MAD ran with D3 dispersion. The slab is Ir150, with its lowest 100 atoms held, in a cell of 1.61 nm² by 27.5 Å, with a dipole correction. Its k-mesh is 2×2 shifted for structures and 3×3 shifted for energies, which are extrapolated from a Gaussian smearing of 0.2 eV. Each energy had a search for lower electronic states. rev-vdW-DF2's also tested for a magnet, and the other methods have spin only where it found one. In a bond or a structure the slab's atoms are marked (s) and the layer's (l), and z is from the slab's highest atom under the layer alone. Atoms count as bonded within 1.22 times the sum of their covalent radii plus 0.1 Å, and hollows of different stacking aren't told apart. Wavenumbers are with the slab held still, so by the reduced mass the stretch of a bond to one of its atoms is too low, by up to about half where that atom is much the lighter. The layer is held still too, so the stretch of a heavy atom's bond to one of its light atoms can be several times too low. The layer's copies are spectators, and whatever the equation names is added to them. Every structure has that same count, which stay whole on the slab but are arranged anew, and its energy is taken against the layer alone, as its own search arranged it, which needn't be the lowest way. What is added can squeeze the spectators into the rest of a small cell, which can cost more than on a wide face at this coverage. Only a metal atom that is added, bare or in a complex, may bond to spectators, and not if one of its ligands is their like. Any other bond to one counts as another species, and so as another step. Whether such a layer would form, or last at a process's temperature, isn't tested here. Each reactant and product is at its lowest found, in a cell of its own with the whole layer. But O3* was sought by landing the free molecule, so a lower form may lie behind a barrier. A path may pass through such a form, and the values still count from the given one.", "the_layer_alone_in_rev-vdW-DF2": {"copies_by_their_bonds": {"C to 1 Ir (×5)": 2}}, "search": "The learned potential PET-MAD began 18 scans and 40 guesses with the bonds half made, tried tops in 64 further arrangements of the spectators, and refined the lowest. DFT tried 4 of its lowest paths, and a lower one may exist. Moves between sites, of the spectators too, are taken to be faster than the step.", "known_errors": ["Against 15 barriers of small molecules on Ru, Rh, Ir and NiAl, derived from measurements (three are those of functionals that match molecular beams, one of them RPBE), the mean absolute error was 0.41 eV (46% of the mean size) in rev-vdW-DF2, 0.50 (55%) in r²SCAN+rVV10, 0.35 (39%) in optB88-vdW and 0.16 (18%) in RPBE. On average rev-vdW-DF2 put the 7 from the gas 0.56 eV (77%) too low, the 5 splittings on the surface 0.29 eV (31%) too low and the 3 recombinations 0.28 eV (22%) too high. In rev-vdW-DF2, 29 differences between them of over 0.2 eV (0.87 on average) were 58% off, and 86% had the right sign. So rev-vdW-DF2 missed our pass mark (0.2 eV and 25%, with differences under 50% off and 85% right in sign). RPBE met it. Trends between faces are barely tested. No measured case had a halogen, a precursor or a large ligand, or was on Mo or a silicide.", "That check is of clean faces. Among spectators only two values were checked, water's binding among O on Ru and CO's barrier to burning among O on Rh (with 0.44 of a layer, against the measured 0.5), and the mean absolute error was 0.18 eV (20% of the mean size) in rev-vdW-DF2, 0.33 (37%) in r²SCAN+rVV10, 0.18 (21%) in optB88-vdW and 0.27 (30%) in RPBE. These are too few for a pass.", "A lower arrangement may exist. A fragment that is no step's reactant has seldom had such a start.", "Of 161 random states and tops on covered faces, a search twice as long from another seed found one lower by over 0.1 eV for 29 (18%), by 1.12 eV at most, and only a higher one for 25. It found one for 1 of the 2 that had none.", "In 14 random cases with no spin in the narrower cells, VASP's r²SCAN+rVV10 gave the saddles' heights over their two ends within 0.008 eV of this program's on average (1.0% of their mean size), and 0.04 eV at worst."], "outcome": "On the lowest proposed path DFT found no saddle, and its start relaxed straight to the products. The top is no stationary point: DFT relaxed it with its reacting coordinates held where PET-MAD's path was highest, and with springs on any other bond within the adsorbate that was about to part.", "top_above_the_reactants_eV": {"covered": {"rev-vdW-DF2": -0.05, "r²SCAN+rVV10": -0.05, "optB88-vdW": -0.03, "RPBE": 0.05, "range": "0.10 eV, of values near zero (0.02 eV without RPBE)"}}, "top_above_the_free_molecule_eV": {"covered": {"rev-vdW-DF2": -2.93, "r²SCAN+rVV10": -3.35, "optB88-vdW": -3.03, "RPBE": -1.86, "range": "1.49 eV, 53% of their mean size (0.42 eV without RPBE)", "signs": "agree"}}, "top_above_the_products_eV": {"covered": {"rev-vdW-DF2": 2.1, "r²SCAN+rVV10": 2.23, "optB88-vdW": 2.1, "RPBE": 2.02, "range": "0.21 eV, 10% of their mean size (0.13 eV without RPBE)"}}, "reaction_energy_eV": {"covered": {"rev-vdW-DF2": -2.16, "r²SCAN+rVV10": -2.28, "optB88-vdW": -2.13, "RPBE": -1.97, "range": "0.31 eV, 15% of their mean size (0.15 eV without RPBE)", "signs": "agree"}}, "entrance": "PET-MAD pressed the molecule through the layer onto the slab and lifted it off in several ways, and DFT relaxed only the highest point of the lowest one or two, with the height of its centre held and springs that keep its bonds from stretching far, which can raise it. A point whose layer then moved by over 0.8 Å is passed over, so the easiest way in may be lower. It lay 5.1 Å from the slab, and at -0.47 eV against the free molecule in rev-vdW-DF2. So no clear barrier over the gas was seen, but the potential may hide one further in.", "rates": {"about": "By transition-state theory, at kT/h over the highest in free energy of the top and the two sides, with no tunnelling, diffusion or count of equivalent paths. Where two fragments meet, a constant is per site, and is to be multiplied by both coverages. The adsorbate's atoms vibrate harmonically on a rigid slab, with imaginary modes and those under 50 cm⁻¹ raised to that, which understates the entropy of what is loosely bound. They leave out the layer's own vibrations and the entropy of its arrangements.", "°C": [200, 300, 400], "forward": {"rev-vdW-DF2_zero_point_change_to_the_top_eV": 0.01, "rev-vdW-DF2_prefactor_over_the_top_at_300_°C_per_s": "1.1e+12", "log10_rate_constant_per_s": {"rev-vdW-DF2": [12.5, 12.5, 12.4], "r²SCAN+rVV10": [12.5, 12.4, 12.3], "optB88-vdW": [12.3, 12.2, 12.2], "RPBE": [11.5, 11.6, 11.6], "range": [1.0, 0.9, 0.8], "range_without_RPBE": [0.2, 0.3, 0.2]}}, "backward": {"rev-vdW-DF2_zero_point_change_to_the_top_eV": -0.02, "rev-vdW-DF2_prefactor_over_the_top_at_300_°C_per_s": "1.3e+13", "log10_rate_constant_per_s": {"rev-vdW-DF2": [-9.1, -5.2, -2.5], "r²SCAN+rVV10": [-10.5, -6.3, -3.4], "optB88-vdW": [-9.1, -5.2, -2.4], "RPBE": [-8.2, -4.5, -1.8], "range": [2.3, 1.8, 1.6], "range_without_RPBE": [1.4, 1.1, 1.0]}}, "from_the_gas": {"about": "Of an ideal gas that is trapped at every collision, and then either leaves or takes this step, on 15 sites a nm². It assumes a free way to where the path begins, which may be a ready hole in the layer, so the real chance may be orders of magnitude lower.", "collisions_per_site_and_s_at_10_Pa": [12000.0, 11000.0, 9800.0], "log10_chance_per_collision_if_the_way_in_is_free": {"rev-vdW-DF2": [0.0, 0.0, 0.0], "r²SCAN+rVV10": [0.0, 0.0, 0.0], "optB88-vdW": [0.0, 0.0, 0.0], "RPBE": [0.0, 0.0, 0.0], "range": [0.0, 0.0, 0.0], "range_without_RPBE": [0.0, 0.0, 0.0]}}}, "in_rev-vdW-DF2": {"apart": {"O3*": "O to 1 Ir (×2)", "O*": "O to 3 Ir", "O2*": "O to 1 Ir (×2)"}, "along_the_path": {"top": {"eV_against_the_top_on_the_structures_mesh": 0.0, "parting_O2–O3_Å": 1.61, "bonded": "O to 1 Ir (×2)"}, "after": {"eV_against_the_top_on_the_structures_mesh": -1.06, "parting_O2–O3_Å": 2.7, "bonded": "O to 1 Ir (×3)"}}, "at_the_top": {"bonds_to_the_slab_Å": {"O1–Ir(s)": [2.04], "O3–Ir(s)": [1.93]}, "own_bonds_Å": {"O1–O2": 1.37, "O2–O3": 1.61}, "bader_charge_e": -0.96, "bader_charges_e": {"O1": -0.35, "O2": -0.11, "O3": -0.5}, "work_function_eV": {"the_layer_alone": 4.43, "with_it": 4.59}, "wavenumbers_cm-1": "315i 86 182 222 323 434 529 545 793", "to_the_nearest_spectators_Å": ["O3–H(l) 2.19", "O3–H(l) 2.43"], "structure_Å": "O1 0.00 0.00 1.85; O2 -0.16 -1.35 2.00; O3 1.30 -2.00 1.78; Ir(s) 0.25 0.40 -0.13; Ir(s) 1.65 -2.06 -0.11; H(l) 3.29 -1.36 2.44; H(l) 1.75 -4.33 2.34"}}, "notes": ["On the clean face's lowest proposed path DFT found no saddle, as it only falls towards the products, so there is no top to compare.", "Some of the clean face's values are from a cell of another width.", "Where a top lies below the reactants or the products, the barrier is only the rise to the higher of those."], "doubts": ["Some of these results are doubtful; see the notes after them."], "notes_on_the_results": {"doubts": ["In rev-vdW-DF2 3 of 4 starts of O3* didn't stay as they were. The lowest of those became O2* + O*, 1.93 eV below the given state, which may be short-lived.", "On PET-MAD 24 of 56 starts of O3* broke up, so it may split where it reaches the slab, as most of those starts put it in a ready hole in the layer. Its state is only the lowest that stayed whole."]}, "run_times": ["a search for a fragment's layers with the learned potential PET-MAD (241 atoms): 2,875 s on 16 vCPUs (AMD EPYC).", "anneals by molecular dynamics, and relaxations with a learned potential, and not DFT (176 atoms): 143 s on one shared H100.", "relaxations with a learned potential, and not DFT (176 atoms): 1 s on one shared H100.", "rev-vdW-DF2 relaxation of a slab in our DFT code, 5 runs (176 atoms): 231 to 482 s each on 16 vCPUs (AMD EPYC, Intel Xeon).", "a run of our DFT code that needed more memory, 3 runs (176 to 179 atoms): 239 to 386 s each on 16 vCPUs (AMD EPYC, Intel Xeon).", "rev-vdW-DF2 single point on a slab in our DFT code, with a search for lower electronic states, 3 runs (176 to 179 atoms): 678 to 2,517 s each on 32 vCPUs (AMD EPYC, Intel Xeon).", "a search for a fragment's poses with the learned potential PET-MAD (153 atoms): 1,527 s on 16 vCPUs (Intel Xeon).", "a search for a step's saddles with the learned potential PET-MAD, 2 runs (153 to 179 atoms): 2,648 to 3,307 s each on 16 vCPUs (AMD EPYC, Intel Xeon).", "a search for a fragment's poses among spectators with the learned potential PET-MAD (179 atoms): 1,136 s on 16 vCPUs (Intel Xeon).", "rev-vdW-DF2 search for a saddle and its ends in our DFT code, with the learned potential PET-MAD choosing the steps (179 atoms): 11,319 s on 16 vCPUs (Intel Xeon).", "r²SCAN+rVV10 single point on a slab in our DFT code, with a search for lower electronic states, 2 runs (176 to 179 atoms): 630 to 751 s each on 16 vCPUs (AMD EPYC).", "optB88-vdW single point on a slab in our DFT code, with a search for lower electronic states, 2 runs (176 to 179 atoms): 318 to 334 s each on 16 vCPUs (Intel Xeon).", "RPBE single point on a slab in our DFT code, with a search for lower electronic states, 2 runs (176 to 179 atoms): 196 to 199 s each on 16 vCPUs (AMD EPYC).", "rev-vdW-DF2 single point on a slab in our DFT code, with a search for lower electronic states (176 atoms): 246 s on 16 vCPUs (AMD EPYC).", "rev-vdW-DF2 force constants of an adsorbate by finite differences in our DFT code (179 atoms): 898 s on 16 vCPUs (AMD EPYC)."]}